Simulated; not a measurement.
{"formula": "NbCoIrZn", "space_group": "F-43m", "property": "magnetic ground state among collinear orders", "method": {"name": "r²SCAN", "program": "dft", "known_error": "On metals of V to Ni other than oxides and halides in our tests, it told rightly whether a magnet has a net moment or is an antiferromagnet in 82 of 96, made strong magnets' net moments 14% too large on average, and gave moments to 13 of 22 that have no magnetic order. Its competing phases and elements may have used any of our builds. Put on one zero, their energies agreed within 0.13 meV per atom in nine of ten, but about one magnetic run in fifty ended in another state."}, "notes": ["The moments are spins alone, and a site's is that within a sphere whose radius is about 0.4 of its atom's shortest bond.", "The values with spin–orbit coupling rest on a further run, with no atom moved and the spins started along c. All the others leave it out.", "Plain r²SCAN's moments in the antiferromagnetic metals that we tested were about right where the measured ones are large, but 1 to 2 μB too high where those are about 2 μB or less. Plain r²SCAN also gives moments, small or large, to many metals that have no magnetic order."], "caution": "Some of these results are doubtful; see the notes after them.", "structure": {"cell": {"a": 6.098}, "sites": [["Nb", "4a", 0, 0, 0], ["Co", "4c", 0.25, 0.25, 0.25], ["Ir", "4d", 0.75, 0.75, 0.75], ["Zn", "4b", 0.5, 0.5, 0.5]], "relaxed_in": "r²SCAN", "starting_structure": "a calculated one from the Open Quantum Materials Database"}, "values": {"magnetic_order": "antiferromagnetic", "kind_of_order_is_decided_in_this_method": true, "net_moment_μB_per_formula_unit": 0.0, "site_moments_μB": {"Co": [1.59, -1.59], "Ir": [0.11, -0.11]}, "with_spin_orbit": {"sizes_of_spin_moments_μB": {"Co": 1.59}}, "without_it_on_the_same_k_points": {"sizes_of_spin_moments_μB": {"Co": 1.59}}, "list_of_orders": [{"order": "the ground state's order (spins opposed in 2/3 of the Co–Co pairs at 4.31 Å and none at 6.09 Å)", "energy_meV_per_magnetic_atom": -61}, {"order": "spins opposed in 2/3 of the Co–Co pairs at 4.31 Å and 1/3 at 6.09 Å", "energy_meV_per_magnetic_atom": -1.1}, {"order": "parallel spins", "energy_meV_per_magnetic_atom": 0}, {"order": "spins opposed in half of the Co–Co pairs at 4.31 Å and all at 6.09 Å", "energy_meV_per_magnetic_atom": 174}]}, "ground_state": {"method": "r²SCAN", "program": "dft", "energy_above_hull_meV_per_atom": 0}, "notes_on_the_results": {"notes": ["By their coarse meshes of k-points, the list's energies can be several meV off.", "Spins are opposed in 2/3 of the Co–Co pairs at 4.31 Å and in none at 6.10 Å. The spins form alternating (100) layers, 3.0 Å apart.", "This is the lowest state found from five collinear starts. The list's distances and energies, per Co, are from rougher runs with fewer k-points, on the structure relaxed from parallel spins. With the two compared states relaxed and with the full k-points, this state lies 59 meV per Co below parallel spins. The list leaves out the state without moments, which lies at +432.", "In its magnetic order, a distortion strains the crystal by up to 0.4%, which is averaged out in the structure that is given."]}}